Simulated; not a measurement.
{"formula": "CuNi2(PO4)2", "space_group": "P2_1/c", "property": "surface energy and band edges", "of": {"face": "(0 1 0)", "termination": "O (out of PO2), with PO (out of PO2) at 1.45 Å, Ni at 1.94 Å, O at 2.06 Å, O at 2.33 Å, Cu at 3.12 Å, O at 3.91 Å, O at 4.18 Å, Ni at 4.30 Å and PO2 at 4.77 Å beneath it as cut"}, "method": {"name": "r²SCAN+U (U = 2.4 eV on Ni) on a slab, with HSE06 for the band edges that are marked so", "program": "dft", "known_error": "Magnets with a gap are untested, and on ten faces of other crystals ionisation energies were on average 0.8 eV too low in r²SCAN and 0.4 eV off in HSE06, and up to 1.7 and 1.1 too low. No slab in those tests had a U."}, "notes": ["The slab was started in the crystal's magnetic order, and no other was tried at the face.", "The band edges are the crystal's own, and leave out the face's states in the gap.", "The moments are sizes, for each element's outermost atoms, however deep those lie. Each is within a sphere whose radius is about 0.4 of its atom's shortest bond, so a change in that bond at the face changes the value by that alone.", "The cut isn't flat, but goes round some atoms.", "The cut breaks 13.4 Ni–O (2.02 to 2.04 Å) bonds per nm², besides 6.7 Cu–O (2.68 Å) and 6.7 Ni–O (2.74 Å) contacts, for the two new faces together.", "With a U, the d or f electrons at a face may have several states, and no other was sought.", "The slab is bare and stoichiometric. A learned potential (PET-OMat) chose its cut and starting positions, from which r²SCAN+U relaxed it, with its middle held. A reconstruction may have been missed.", "The remaining notes are on the crystal's structure and ground state.", "r²SCAN+U can choose the wrong magnetic order, or give one to a crystal that really has none."], "caution": "Some of these results are doubtful; see the notes after them.", "values": {"surface_energy_J_per_m2": 1.69, "ionisation_energy_eV": 9.43, "electron_affinity_eV": 7.73, "ionisation_energy_hse06_eV": 10.76, "electron_affinity_hse06_eV": 6.84, "gap_at_face_eV": 0.73, "filled_surface_states_above_valence_top_eV": 0.97, "tensile_surface_stress_averaged_over_directions_N_per_m": 1.7, "outer_atoms_move_out_from_slab_middle_A": {"O": 0.02}, "moment_within_spheres_of_topmost_atoms_μB": {"Ni": 1.65, "Cu": 0.65}, "their_moment_within_spheres_in_the_crystal_μB": {"Ni": 1.71, "Cu": 0.7}}, "structure": {"cell": {"a": 4.67, "b": 9.453, "c": 7.89, "beta": 125.63}, "sites": [["Cu", "2a", 0, 0, 0], ["Ni", "4e", 0.1763, 0.1247, 0.649], ["P", "4e", 0.3414, 0.6776, 0.3503], ["O", "4e", 0.0826, 0.584, 0.1598], ["O", "4e", 0.2195, 0.6699, 0.8258], ["O", "4e", 0.2963, 0.1748, 0.1163], ["O", "4e", 0.3874, 0.6121, 0.5458]], "relaxed_in": "r²SCAN+U (U = 2.4 eV on Ni)", "starting_structure": "a calculated one from the Materials Project", "slab": {"atoms": 78, "thickness_A": 28.4, "surface_cell": {"a": 4.67, "b": 6.41, "gamma": 89.3}}}, "ground_state": {"method": "r²SCAN+U", "program": "dft", "energy_above_hull_meV_per_atom": 0, "magnetic_order": "ferrimagnetic"}, "notes_on_the_results": {"notes": ["Those differ slightly, which adds to the error of any difference between the runs, and can by itself fail a check.", "Another cut of this face, which the learned potential puts about as low or lower, wasn't calculated to the end or failed a check.", "The remaining notes are on the crystal's structure and ground state.", "The crystal has moments on Cu, which has no U, and in our tests on such compounds the gap in r²SCAN+U was typically a third of HSE06's."]}, "run_times": {"this_property": ["The learned potential PET-OMat, first guess at the structure, which DFT may not use (26 atoms): 11 s on 4 vCPUs (AMD EPYC).", "The learned potential PET-OMat, screening and relaxations of candidate slabs, 5 runs: from 8 s (at most 96 atoms) to 9.1 min (at most 96 atoms, 10 faces) on 16 vCPUs (AMD EPYC), summing to 18 min.", "r²SCAN+U relaxation in a fixed cell, 4 runs (spin-polarised, cell with vacuum): from 64 s (52 atoms, 8 k-points, 5 steps) to 5.3 min (78 atoms, 20 k-points, 7 steps) on 16 vCPUs (AMD EPYC), summing to 9.7 min.", "r²SCAN+U single point, 16 runs (spin-polarised): from 12 s (26 atoms, 60 k-points) to 13 min (78 atoms, 108 k-points, cell with vacuum) on 16 vCPUs (AMD EPYC), summing to 39 min.", "r²SCAN+U single point with band energies, 4 runs (spin-polarised): from 12 s (26 atoms, 45 k-points, bands at 1 k-point) to 7.2 min (156 atoms, 10 k-points, bands at 17 k-points, cell with vacuum) on 16 vCPUs (AMD EPYC), summing to 15 min.", "HSE06 single point with band energies (26 atoms, 45 k-points, bands at 4 k-points, spin-polarised): 77 s on 16 vCPUs (AMD EPYC).", "HSE06 single point, 2 runs (52 atoms, spin-polarised, cell with vacuum): 3.4 min (6 k-points) and 8.9 min (12 k-points) on 16 vCPUs (AMD EPYC).", "r²SCAN+U relaxation in a fixed cell (104 atoms, 3 k-points, spin-polarised, cell with vacuum, 8 steps): 26 min on 16 vCPUs (AMD EPYC).", "r²SCAN+U relaxation in a fixed cell (156 atoms, 8 k-points, spin-polarised, cell with vacuum, 6 steps): 41 min on 32 vCPUs (AMD EPYC).", "HSE06 single point, with its SCF unconverged (104 atoms, 3 k-points, spin-polarised, cell with vacuum): 21 min on 32 vCPUs (AMD EPYC).", "HSE06 single point (104 atoms, 3 k-points, spin-polarised, cell with vacuum): 3.2 h on 32 vCPUs (AMD EPYC).", "Together these used 169 vCPU-hours.", "These runs were for 4 cuts of its faces together."]}}